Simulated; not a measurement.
{"series": "dissociative adsorption, as the site's atoms change (reaction: SiHCl₃(g) → SiCl₃* + H*; crystal: Ge; face: (001)-2×1; cover of the other sites: H; site: the two atoms of one dimer)", "what_changes": "the site's atoms", "about": "These values are gathered from the members' own records, and the series may have further members that aren't given here. A pair of members is compared in the methods that have both. The methods disagree on it if two put it in opposite orders, each by more than any stated margin, and it's otherwise too close to tell if one is within that margin. Signs are counted likewise. A percentage is null where the mean size is within the margin. Agreement between methods doesn't show that they're right.", "quantities": [{"quantity": "the barrier from the lowest earlier minimum on the surface to the saddle, in eV"}, {"quantity": "the largest rise on the whole way from the reactants to the products, any desorption included, in eV"}, {"quantity": "the saddle's energy from the gas, in eV"}, {"quantity": "the adsorption energy, in eV", "methods_and_checks": ["Plane-wave PAW DFT on slabs in the DFT code, with no zero-point terms. A learned potential proposed the structures, r²SCAN+rVV10 converged them, and any other method is a single point on those. This sort of step missed our check against measurements. Against 3 measured activation energies of hydrides' and HCl's sticking on Si(001) and Ge(001), with zero-point terms added and the lowest of our mechanisms for each, r²SCAN+rVV10 was off by 0.33 eV on average (98% of their mean size), and too low in each. On the same structures the error was 0.26 eV (77%) in HSE06-D3(BJ), 0.21 eV (62%) in rev-vdW-DF2, 0.19 eV (57%) in RPBE. An apparent activation energy of sticking is only a rough measure of the saddle's energy from the gas. RPBE has no dispersion term, so can put a state that dispersion binds, as it does a large adsorbed molecule, far too high. The methods' agreement is therefore also counted without it. A value “on a cluster” is a hybrid's on the slab, corrected to the named method on a cluster that is cut from it, and so isn't independent of that hybrid's."], "members": [{"member": "at the two atoms of one dimer (bare Ge and bare Ge)", "r²SCAN+rVV10": -0.41, "HSE06-D3(BJ)": -0.57, "rev-vdW-DF2": -0.37, "RPBE": 0.26, "ωB97M-V on a cluster": -0.55}, {"member": "at the two atoms of one dimer (bare Ge and bare Sn)", "r²SCAN+rVV10": -0.44, "HSE06-D3(BJ)": -0.62, "rev-vdW-DF2": -0.4, "RPBE": 0.26, "ωB97M-V on a cluster": -0.6}], "agreement": {"margin": 0.03, "all methods but RPBE and ωB97M-V on a cluster": {"on_each_member's_sign": {"agree": 2, "disagree": 0}, "on_each_pair's_order": {"agree": 0, "disagree": 0, "too_close_to_tell": 1}}, "all methods": {"on_each_member's_sign": {"agree": 0, "disagree": 2}, "on_each_pair's_order": {"agree": 0, "disagree": 0, "too_close_to_tell": 1}}, "HSE06-D3(BJ) against r²SCAN+rVV10": {"on_each_member's_sign": {"agree": 2, "disagree": 0}, "on_each_pair's_order": {"agree": 0, "disagree": 0, "too_close_to_tell": 1}, "mean_difference": -0.17, "mean_absolute_difference_as_percent_of_the_mean_size": 40.0, "mean_absolute_difference_in_changes_between_members_as_percent_of_their_mean_size": 66.7}, "rev-vdW-DF2 against r²SCAN+rVV10": {"on_each_member's_sign": {"agree": 2, "disagree": 0}, "on_each_pair's_order": {"agree": 0, "disagree": 0, "too_close_to_tell": 1}, "mean_difference": 0.04, "mean_absolute_difference_as_percent_of_the_mean_size": 9.4, "mean_absolute_difference_in_changes_between_members_as_percent_of_their_mean_size": 0.0}, "RPBE against r²SCAN+rVV10": {"on_each_member's_sign": {"agree": 0, "disagree": 2}, "on_each_pair's_order": {"agree": 0, "disagree": 0, "too_close_to_tell": 1}, "mean_difference": 0.685, "mean_absolute_difference_as_percent_of_the_mean_size": 161.2, "mean_absolute_difference_in_changes_between_members_as_percent_of_their_mean_size": 100.0}, "ωB97M-V on a cluster against r²SCAN+rVV10": {"on_each_member's_sign": {"agree": 2, "disagree": 0}, "on_each_pair's_order": {"agree": 0, "disagree": 0, "too_close_to_tell": 1}, "mean_difference": -0.15, "mean_absolute_difference_as_percent_of_the_mean_size": 35.3, "mean_absolute_difference_in_changes_between_members_as_percent_of_their_mean_size": 66.7}}}, {"quantity": "the reaction energy, in eV", "methods_and_checks": ["Plane-wave PAW DFT on slabs in the DFT code, with no zero-point terms. A learned potential proposed the structures, r²SCAN+rVV10 converged them, and any other method is a single point on those. This sort of step missed our check against measurements. Against 3 measured activation energies of hydrides' and HCl's sticking on Si(001) and Ge(001), with zero-point terms added and the lowest of our mechanisms for each, r²SCAN+rVV10 was off by 0.33 eV on average (98% of their mean size), and too low in each. On the same structures the error was 0.26 eV (77%) in HSE06-D3(BJ), 0.21 eV (62%) in rev-vdW-DF2, 0.19 eV (57%) in RPBE. An apparent activation energy of sticking is only a rough measure of the saddle's energy from the gas. RPBE has no dispersion term, so can put a state that dispersion binds, as it does a large adsorbed molecule, far too high. The methods' agreement is therefore also counted without it. A value “on a cluster” is a hybrid's on the slab, corrected to the named method on a cluster that is cut from it, and so isn't independent of that hybrid's."], "members": [{"member": "at the two atoms of one dimer (bare Ge and bare Ge)", "r²SCAN+rVV10": -1.9, "HSE06-D3(BJ)": -2.09, "rev-vdW-DF2": -1.51, "RPBE": -0.81, "ωB97M-V on a cluster": -2.05}, {"member": "at the two atoms of one dimer (bare Ge and bare Sn)", "r²SCAN+rVV10": -1.54, "HSE06-D3(BJ)": -1.73, "rev-vdW-DF2": -1.16, "RPBE": -0.53, "ωB97M-V on a cluster": -1.72}], "agreement": {"margin": 0.03, "all methods but RPBE and ωB97M-V on a cluster": {"on_each_member's_sign": {"agree": 2, "disagree": 0}, "on_each_pair's_order": {"agree": 1, "disagree": 0}}, "all methods": {"on_each_member's_sign": {"agree": 2, "disagree": 0}, "on_each_pair's_order": {"agree": 1, "disagree": 0}}, "HSE06-D3(BJ) against r²SCAN+rVV10": {"on_each_member's_sign": {"agree": 2, "disagree": 0}, "on_each_pair's_order": {"agree": 1, "disagree": 0}, "mean_difference": -0.19, "mean_absolute_difference_as_percent_of_the_mean_size": 11.0, "mean_absolute_difference_in_changes_between_members_as_percent_of_their_mean_size": 0.0}, "rev-vdW-DF2 against r²SCAN+rVV10": {"on_each_member's_sign": {"agree": 2, "disagree": 0}, "on_each_pair's_order": {"agree": 1, "disagree": 0}, "mean_difference": 0.385, "mean_absolute_difference_as_percent_of_the_mean_size": 22.4, "mean_absolute_difference_in_changes_between_members_as_percent_of_their_mean_size": 2.8}, "RPBE against r²SCAN+rVV10": {"on_each_member's_sign": {"agree": 2, "disagree": 0}, "on_each_pair's_order": {"agree": 1, "disagree": 0}, "mean_difference": 1.05, "mean_absolute_difference_as_percent_of_the_mean_size": 61.0, "mean_absolute_difference_in_changes_between_members_as_percent_of_their_mean_size": 22.2}, "ωB97M-V on a cluster against r²SCAN+rVV10": {"on_each_member's_sign": {"agree": 2, "disagree": 0}, "on_each_pair's_order": {"agree": 1, "disagree": 0}, "mean_difference": -0.165, "mean_absolute_difference_as_percent_of_the_mean_size": 9.6, "mean_absolute_difference_in_changes_between_members_as_percent_of_their_mean_size": 8.3}}}]}